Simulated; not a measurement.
{"formula": "Rb2NiWS4", "space_group": "Fddd", "property": "band gap", "method": {"name": "HSE06, without phonons or spin–orbit coupling, but for the values that name the coupling", "program": "dft", "known_error": "In our tests on eight compounds of Cr, Fe, Co or Ni without moments, HSE06's gap was always wider than the measured one, by 0.5 to 2.3 eV, about as much as it lay above plain r²SCAN's."}, "notes": ["HSE06's band edges were sought on its k-mesh, at points where the ground state's bands lie at or near their edges, and where its own levels pointed to a narrower gap. So a place that symmetry doesn't fix is usually taken from those bands, and is only rough.", "The change that spin–orbit coupling makes to the gap is from HSE06 made self-consistent with it.", "Coordinates of k are in the reciprocal axes of the conventional cell."], "structure": {"origin_choice": 2, "cell": {"a": 5.319, "b": 13.351, "c": 23.355}, "sites": [["Rb", "16g", 0.125, 0.125, 0.3016], ["Ni", "8a", 0.125, 0.125, 0.125], ["W", "8b", 0.125, 0.125, 0.625], ["S", "32h", 0.1246, 0.2784, 0.8214]], "relaxed_in": "r²SCAN+rVV10", "starting_structure": "a calculated one from the Alexandria database"}, "values": {"band_gap_eV": 1.58, "gap_type": "indirect", "valence_top_at": "near k = (0.6, 0, 0)", "conduction_bottom_at": "Γ", "least_direct_gap_eV": 1.95, "least_direct_gap_at": "Γ", "band_gap_with_spin_orbit_eV": 1.58, "least_direct_gap_with_spin_orbit_eV": 1.94}, "ground_state": {"method": "r²SCAN+rVV10", "program": "dft", "energy_above_hull_meV_per_atom": 0, "band_gap_eV": 0.84, "band_gap_with_spin_orbit_eV": 0.84, "magnetic_order": "none"}, "run_times": {"this_property": ["HSE06 single point with band energies (16 atoms, 40 k-points, bands at 1 k-point): 33 s on 32 vCPUs (Intel Xeon).", "HSE06 single point with band energies (16 atoms, 15 k-points, bands at 1 k-point): 12 s on 16 vCPUs (AMD EPYC).", "HSE06+SOC single point with band energies (16 atoms, 15 k-points, bands at 1 k-point): 88 s on 32 vCPUs (Intel Xeon).", "Together these used 68 vCPU-minutes."]}}